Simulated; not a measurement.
{"title": "A matched pair for the selective deposition of W: WF₆, with aniline as the inhibitor, on TiN(100) and on Al₂O₃", "precursor": "WF₆ [tungsten hexafluoride]", "inhibitor": "aniline", "co-reactant": "H₂ [hydrogen]", "series": ["Selective deposition: each precursor, after aniline, on two surfaces. The first is bare TiN(100), and the second is amorphous Al₂O₃ with 7.2 OH per nm²", "Selective deposition: WF₆ [tungsten hexafluoride], after each inhibitor, on two surfaces. The first is bare TiN(100), and the second is amorphous Al₂O₃ with 7.2 OH per nm²"], "method": "Plane-wave PAW DFT, on periodic slabs. Learned potentials quenched any glass and proposed the poses and paths, and r²SCAN+rVV10 refined the lowest, so it gives the structures, bond lengths and charges. The other functionals' energies are single points on those structures, with hybrids only where the slab has a gap. A lower pose or path may exist, and only a few sorts of first reaction were searched. On a layer those were up to three sorts at what is left of the surface, and one attack on the inhibitor.", "known_errors": "Such calculations failed our test of whether they predict a measured selectivity. A kinetic rule, which we fixed beforehand, turned their energies into a call of growth on one surface, on the other, or with no selectivity. It was right for 22 of 50 published cases (44%), where always saying “no selectivity” is right for 25. Of the 25 selective cases it got 6 and had 3 backwards, and it called 9 of the other 25 selective. Where all the functionals agreed it was right for 19 of 38. On 24 further cases it got 11, as does that same guess. This tests the slabs, the energies and that rule together, and says nothing of any one energy's accuracy. The simpler comparisons of rates that are given here weren't tested themselves, and neither they nor the methods' agreement should be read as a forecast of whether or where a film grows. Each surface is one small, ideal patch, which is taken to stay as it is. A rate is that of the most reactive site that was found, however scarce, so a face with few such sites can seem as reactive as one with many. Steps, grain boundaries, dirt, later reactions, the precursor's decomposition in the gas and the growth of nuclei are left out, so a ratio of first steps' rates isn't a film's selectivity. This method's transition states missed our check against measurements: r²SCAN+rVV10 put 18 of 19, mostly of small molecules on silicon and metals, lower against the gas than experiments do, and was off by 0.38 eV on average (76% of their mean size, or 3.7 decades in a rate at 250 °C), and rev-vdW-DF2 by 0.30 eV (59%). A second check judged r²SCAN+rVV10's mean errors by pass marks that we fixed beforehand. Its measurements are mostly of small molecules, and its desorptions mostly of weakly bound ones, near 200 K. The 55 free-energy barriers to desorption from metals were 22% off, mostly too high, which passes, but is no better than guessing one value for all (rev-vdW-DF2 was 30% off, mostly too low, and misses). Without Au and Ag r²SCAN+rVV10's error is 32%, which would miss. The 31 on bare oxides and graphite were 18% off, which passes (rev-vdW-DF2 was 29% off, and misses). The 20 prefactors of desorption were 1.5 decades off, mostly too high, which only just passes, but is no better than guessing one value for all. The 16 free-energy barriers to a first reaction on metals were 26% off, mostly too low, which misses (rev-vdW-DF2 was 26% off, mostly too low, and misses). The 14 free-energy barriers to a layer's decomposition on metals were 51% off, mostly too high, which misses, and is no better than guessing one value for all (rev-vdW-DF2 was 50% off, and misses). The worst was four times too high, in a perfect layer that left its fragments no free site, and 3 more layers gave no value. The 10 chances that a precursor reacts at a collision were 4.2 decades off, too high in 8, which misses, and is no better than guessing one value for all (rev-vdW-DF2 was 4.0 decades off, too high in 8, and misses). About half of those references are our estimates from the dose that saturates a face, whereas the calculation is for its best site. The 12 chances that H₂ or CH₄ reacts at a collision with a metal were 1.6 decades off, too high in 12, which passes (rev-vdW-DF2 was 1.0 decades off, too high in 10, and passes). The 43 full layers' densities were 27% off, which misses. On metals the outcome was right for 42 of 43 molecules that react on heating, and 18 of 27 that leave whole, which misses. Another 5 of its slowest cases hadn't ended. No rate was checked for a precursor of Mo, Ru or Hf, on a native oxide, or for any precursor on a layer. The Al₂O₃ slab isn't in its lowest form. The values here count from the slab as it was prepared, unless they say otherwise.", "definitions": "Energies are electronic ones, in eV, with no zero-point term. A binding energy, a top and a reaction energy count from the surface and the molecule apart, and are negative where they lie lower. A reaction's top is its highest saddle, or what stands in for one, and its products may lie higher still. Its barrier is that top above the whole molecule's bound state, as it's given. No barrier was searched between that state and the gas or a path's start, so the desorption barrier is taken as the binding's size. A reaction's values are those of the site where its path was followed, and its product may lie lower at another. A table of the fastest reaction's rates takes each method's own fastest at each temperature. But on a layer each reaction's way in from the gas was followed too, and gives the top where it's the harder step. A layer's loss counts from the intact layer, with any co-reactant apart. It's that of one of the better-held molecules, so a weaker one may go sooner, and the last ones later. A method that has no value for it is given r²SCAN+rVV10's in the fates. Those and the uptakes are a freshly dosed layer's, before any co-reactant. A star marks what is bound to the surface, and ·H a molecule or ligand that has taken up a hydrogen.", "rates": {"about": "Rates are by transition-state theory, from each named method's energies on r²SCAN+rVV10's structures, with a value for each temperature. The spread is the range of the methods' logarithms. rev-vdW-DF2 and optB88-vdW are close kin, so their agreement shows little. Gases are ideal, with their translation, rigid rotation, symmetry number and spin. Calculated vibrations are r²SCAN+rVV10's harmonic ones, of the whole molecule and of the surface's light atoms that it engages. A small imaginary one counts as real, and any under 50 cm⁻¹ is raised to that. Vibrations from the clean face are r²SCAN+rVV10's harmonic ones for the same sort of state without the inhibitor, so they leave out any entropy that crowding takes. Estimated vibrations come from a rule of ours, which turns a gas's rigid motions into soft vibrations and is fitted to calculated ones, so their prefactors are only typical ones. On 919 calculated states, most of them outside that fit, it misses the free energy's thermal part by 12% on average (about 13-fold in a rate at 280 °C), and by far more with bulky ligands, so it's shifted to match a like calculated state where there is one. Every site is taken to cover 0.2 nm², to match the calculated one, to ignore its neighbours and to trap each molecule that strikes it while it's empty. Desorption follows from that by detailed balance. “At once” marks a constant over kT/h, about 10¹³ s⁻¹, where this theory fails and no spread is given. A reaction's rate is how fast an unreacted site is converted for good, if that were its only reaction. A product can fall back until its by-product leaves, or until a further step uses it up, which is assumed to take a second. Only the time that a site spends unreacted is counted, unless a reaction's note says otherwise, so a rate can exceed that step's. A layer's group that leaves as a molecule counts as lost only once it's in the gas. An H atom that splits off an arriving molecule on a metal is assumed not to return. The rate includes the wait for a molecule, so it can't exceed the collisions, and methods that all reach that limit may still differ on the barrier. Tunnelling, other conformers and a weakly bound molecule's free gliding are left out, so the spread isn't the whole error. These are single steps on an ideal face, and not rates of growth.", "celsius": [250, 400, 550], "pressures_Pa": {"precursor": 10, "inhibitor": 100, "co-reactant": 100}}, "surfaces": {"TiN(100)": {"is": "bare TiN(100)", "work_function_eV": {"r²SCAN+rVV10": 2.79}}, "Al₂O₃": {"is": "amorphous Al₂O₃ with 7.2 OH per nm²", "note": "This is one patch of 1.1 nm² of one glass, whose sites differ from each other and from other patches'.", "slab's_band_edges_from_the_vacuum_eV": {"r²SCAN+rVV10": {"highest_filled": -6.72, "lowest_empty": -2.14}, "HSE06-D3(BJ)": {"highest_filled": -7.6, "lowest_empty": -1.92}}}}, "precursor_on_the_clean_surfaces": {"TiN(100)": {"whole_molecule": {"held_by": "1 bond between its W and the face's N and 4 bonds between its F and the face's Ti", "shortest_distances_Å": {"its W to the face's N": 2.05, "its F to the face's Ti": 2.03}, "its_most_stretched_bond": "W–F, by 13%", "bader_charge_of_the_bound_molecule_e": -1.38, "binding_energy_eV": {"r²SCAN+rVV10": -3.66, "rev-vdW-DF2": -2.94, "optB88-vdW": -3.18, "spread": "0.72 eV (20%)"}, "vibrations": "calculated", "desorption": {"log10_prefactor_per_second_at_400_C": 17.7, "log10_rate_constant_per_second": {"r²SCAN+rVV10": [-16.3, -8.7, -3.9], "rev-vdW-DF2": [-9.4, -3.3, 0.5], "optB88-vdW": [-11.7, -1.0]}}}, "fastest_reaction_by_r²SCAN+rVV10_at_400_C": {"equation": "WF₆ → WF₅* + F*", "sort": "scission of its W–F bond", "lengths_at_its_top_Å": {"W–F, parting": 2.82}, "bader_charge_of_the_gas's_atoms_at_its_end_e": -1.73, "reaction_energy_eV": {"r²SCAN+rVV10": -4.99, "rev-vdW-DF2": -4.08, "optB88-vdW": -4.39, "spread": "0.91 eV (18%)"}, "vibrations": "calculated", "log10_prefactor_per_second_at_400_C": 13.1}}, "Al₂O₃": {"cell": "1.11 nm², 111 atoms before the gas, 1×1 k-points and 570 eV", "doubts": ["Some of these results are doubtful; see the notes after them."], "whole_molecule": {"held_by": "1 bond between its W and the face's O, 1 bond between its F and the face's Al and 4 hydrogen bonds between its F and the face's H", "shortest_distances_Å": {"its W to the face's O": 1.77, "its F to the face's Al": 1.92, "its F to the face's H": 1.41}, "its_most_stretched_bond": "W–F, by 14%", "bader_charge_of_the_bound_molecule_e": -0.68, "binding_energy_eV": {"r²SCAN+rVV10": -1.97, "rev-vdW-DF2": -1.42, "optB88-vdW": -1.66, "HSE06-D3(BJ)": -1.86, "ωB97M-V": -2.02, "spread": "0.60 eV (30%)"}, "vibrations": "calculated", "desorption": {"log10_prefactor_per_second_at_400_C": 18.4, "log10_rate_constant_per_second": {"r²SCAN+rVV10": [0.9, 4.8, 7.3], "rev-vdW-DF2": [6.2, 8.9, 10.6], "optB88-vdW": [3.9, 7.2, 9.2], "HSE06-D3(BJ)": [1.9, 5.6, 7.9], "ωB97M-V": [0.4, 7.0]}}}, "fastest_reaction_by_r²SCAN+rVV10_at_400_C": {"equation": "O–H* + WF₆ → O–WF₅* + HF", "doubts": ["Its top is the highest structure on the lowest way through all that DFT's search calculated, and may be no true saddle.", "Some of these results are doubtful; see the notes after them."], "sort": "exchange of its F with the face's O–H", "lengths_at_its_top_Å": {"O–H, parting": 1.32, "H–F, forming": 1.05, "W–O, forming": 1.91}, "reaction_energy_with_the_by_product_in_the_gas_eV": {"r²SCAN+rVV10": -1.24, "rev-vdW-DF2": -1.05, "optB88-vdW": -1.21, "HSE06-D3(BJ)": -1.45, "ωB97M-V": -1.34, "spread": "0.40 eV (32%)"}, "desorption_barrier_of_the_by_product_eV": {"r²SCAN+rVV10": 0.55, "rev-vdW-DF2": 0.49, "optB88-vdW": 0.52, "HSE06-D3(BJ)": 0.48, "ωB97M-V": 0.48, "spread": "0.07 eV (13%)"}, "vibrations": "calculated", "log10_prefactor_per_second_at_400_C": 13.9, "notes_on_the_results": {"doubts": ["An approximate top stands in for its transition state, so its rate is rough."]}}, "other_reactions": [{"equation": "WF₆ → WF₅* + F*", "doubts": ["Some of these results are doubtful; see the notes after them."], "r²SCAN+rVV10": {"reaction_energy_eV": -1.61}, "notes_on_the_results": {"doubts": ["At 400 °C its product mostly falls back.", "Its saddle is very loose, or another motion's."]}}], "notes_on_the_results": {"doubts": ["2 of the face's protons moved to, or well towards, another atom under the bound molecule. The binding includes that, and no barrier to it was searched for."]}}}, "inhibitor_on_the_clean_surfaces": {"TiN(100)": {"whole_molecule": {"held_by": "1 bond between its N and the face's Ti", "shortest_distances_Å": {"its N to the face's Ti": 2.37}, "bader_charge_of_the_bound_molecule_e": -0.05, "binding_energy_eV": {"r²SCAN+rVV10": -1.35, "rev-vdW-DF2": -1.16, "optB88-vdW": -1.31, "spread": "0.19 eV (14%)"}, "vibrations": "calculated", "desorption": {"log10_prefactor_per_second_at_400_C": 17.4, "log10_rate_constant_per_second": {"r²SCAN+rVV10": [5.7, 8.3, 9.9], "rev-vdW-DF2": [7.5, 9.7, 11.1], "optB88-vdW": [6.0, 8.6, 10.2], "spread": [1.8, 1.4, 1.2]}}}, "fastest_reaction_by_r²SCAN+rVV10_at_400_C": {"equation": "aniline → NHPh* + H*, by N–H scission, with the H going to the face's N", "doubts": ["Some of these results are doubtful; see the notes after them."], "sort": "scission of its N–H bond at the face's N", "lengths_at_its_top_Å": {"N–H, parting": 1.37, "H–N, forming": 1.25}, "bader_charge_of_the_gas's_atoms_at_its_end_e": -0.31, "reaction_energy_eV": {"r²SCAN+rVV10": -0.71, "rev-vdW-DF2": -0.42, "optB88-vdW": -0.57, "spread": "0.29 eV (41%)"}, "vibrations": "calculated and estimated", "log10_prefactor_per_second_at_400_C": 12.8, "notes_on_the_results": {"doubts": ["By r²SCAN+rVV10 at 400 °C its H could return within a second, so its rate holds only if that H is carried off."]}}, "other_reactions": [{"equation": "aniline → C₆H₆N* + H*, by C–H scission, on the face's metal atoms", "doubts": ["Some of these results are doubtful; see the notes after them."], "r²SCAN+rVV10": {"reaction_energy_eV": -0.55}, "notes_on_the_results": {"doubts": ["Its reaction energy is that of a lower form of the product, to which no way was calculated."]}}, {"equation": "aniline → C₆H₆N* + H*, by C–H scission, with the H going to the face's N", "r²SCAN+rVV10": {"reaction_energy_eV": -0.03}, "notes_on_the_results": {"doubts": ["At 400 °C its product mostly falls back."]}}]}, "Al₂O₃": {"cell": "1.11 nm², 111 atoms before the gas, 1×1 k-points and 540 eV", "whole_molecule": {"held_by": "1 bond between its N and the face's Al", "shortest_distances_Å": {"its N to the face's Al": 2.1}, "its_most_stretched_bond": "N–C, by 3%", "bader_charge_of_the_bound_molecule_e": 0.04, "binding_energy_eV": {"r²SCAN+rVV10": -1.44, "rev-vdW-DF2": -1.32, "optB88-vdW": -1.52, "HSE06-D3(BJ)": -1.51, "ωB97M-V": -1.55, "spread": "0.23 eV (16%)"}, "vibrations": "calculated", "desorption": {"log10_prefactor_per_second_at_400_C": 17.8, "log10_rate_constant_per_second": {"r²SCAN+rVV10": [5.4, 8.2, 10.0], "rev-vdW-DF2": [6.6, 9.1, 10.7], "optB88-vdW": [4.7, 7.6, 9.5], "HSE06-D3(BJ)": [4.8, 7.7, 9.6], "ωB97M-V": [7.5, 9.3]}}}, "fastest_reaction_by_r²SCAN+rVV10_at_400_C": {"equation": "OH* + aniline → NHPh* + H₂O", "sort": "condensation of its N–H with the face's O–H group", "lengths_at_its_top_Å": {"N–H, parting": 1.31, "H–O, forming": 1.21, "Al–N, forming": 1.96}, "reaction_energy_with_the_by_product_in_the_gas_eV": {"r²SCAN+rVV10": 0.28, "rev-vdW-DF2": 0.31, "optB88-vdW": 0.21, "HSE06-D3(BJ)": 0.16, "ωB97M-V": 0.24, "spread": "0.15 eV (54%)"}, "the_same_with_the_product_settled_to_a_lower_form_which_the_rates_do_not_use_eV": {"r²SCAN+rVV10": 0.14, "rev-vdW-DF2": 0.18, "optB88-vdW": 0.05, "HSE06-D3(BJ)": -0.06, "ωB97M-V": 0.05, "spread": "0.24 eV (171%)"}, "desorption_barrier_of_the_by_product_eV": {"r²SCAN+rVV10": 0.61, "rev-vdW-DF2": 0.57, "optB88-vdW": 0.6, "HSE06-D3(BJ)": 0.6, "ωB97M-V": 0.57, "spread": "0.04 eV (7%)"}, "vibrations": "calculated", "log10_prefactor_per_second_at_400_C": 12.6}, "other_reactions": [{"equation": "aniline → NHPh* + H*, by N–H scission", "r²SCAN+rVV10": {"reaction_energy_eV": -0.71}, "notes_on_the_results": {"doubts": ["At 400 °C its product mostly falls back."]}}]}}, "inhibitor_layers": {"TiN(100)": {"form": "a layer of C₆H₆N from aniline, held by N–Ti bonds (aniline → C₆H₆N* + ½ H₂)", "doubts": ["Some of these results are doubtful; see the notes after them."], "molecules_in_the_cell": 8, "height_Å": 6.5, "bonds_to_the_face": {"N–Ti": {"for_each_molecule": 1.0, "mean_Å": 1.97}}, "share_of_the_face_hidden_from_above": 0.92, "widest_opening_from_above_Å": 0.9, "widest_opening_with_one_missing_Å": 2.0, "energy_of_adding_the_first_eV": {"r²SCAN+rVV10": -1.27, "rev-vdW-DF2": -0.99, "optB88-vdW": -1.19, "spread": "0.28 eV (22%)"}, "loss_by_H₂": {"equation": "C₆H₆N* + H₂ → aniline + H*", "note": "In r²SCAN+rVV10 its top is crossed far faster than this, and the rate is set by the escape of what leaves.", "reaction_energy_with_the_by_product_adsorbed_eV": {"r²SCAN+rVV10": -0.02, "rev-vdW-DF2": 0.06, "optB88-vdW": 0.09, "spread": "0.11 eV"}, "reaction_energy_with_the_by_product_in_the_gas_eV": {"r²SCAN+rVV10": 1.66, "optB88-vdW": 1.86}, "vibrations": "calculated", "log10_rate_per_molecule_per_second": {"r²SCAN+rVV10": [-7.4], "rev-vdW-DF2": [-6.9, -3.4, -1.2], "optB88-vdW": [-9.4, -5.4, -2.8]}}, "notes_on_the_results": {"doubts": ["The program warned of the cell with 4 molecules (density in vacuum).", "The program warned of the cell with 5 molecules (density in vacuum).", "The program warned of the cell with 6 molecules (density in vacuum).", "The program warned of the cell with 7 molecules (density in vacuum).", "The program warned of the cell with 8 molecules (density in vacuum).", "The program warned of the cell with 9 molecules (density in vacuum).", "The program warned of the layer with a hole (density in vacuum)."]}}, "Al₂O₃": {"form": "a layer of C₆H₆N from aniline, held by N–Al bonds, in place of some of the face's OH (aniline + OH* → C₆H₆N* + H₂O)", "molecules_in_the_cell": 5, "bonds_to_the_face": {"N–Al": {"for_each_molecule": 1.4, "mean_Å": 1.93}}, "hydrogen_bonds": {"the face's O–H to its N": {"for_each_molecule": 0.4, "mean_Å": 2.1}}, "share_of_the_face_hidden_from_above": 0.94, "widest_opening_from_above_Å": 1.5, "widest_opening_with_one_missing_Å": 2.7, "face's_protons_left_in_the_cell": {"O–H": 3}, "energy_of_adding_the_first_eV": {"r²SCAN+rVV10": 0.14, "rev-vdW-DF2": 0.19, "optB88-vdW": 0.05, "HSE06-D3(BJ)": -0.06, "ωB97M-V": 0.06, "spread": "0.25 eV (179%)"}, "loss_by_heat": {"equation": "C₆H₆N* + H* → aniline", "doubts": ["Some of these results are doubtful; see the notes after them."], "note": "In r²SCAN+rVV10 its top is crossed far faster than this, and the rate is set by the escape of what leaves.", "reaction_energy_with_the_by_product_adsorbed_eV": {"r²SCAN+rVV10": -0.53, "rev-vdW-DF2": -0.49, "optB88-vdW": -0.52, "HSE06-D3(BJ)": -0.57, "ωB97M-V": -0.64, "spread": "0.15 eV (28%)"}, "reaction_energy_with_the_by_product_in_the_gas_eV": {"r²SCAN+rVV10": 1.11, "rev-vdW-DF2": 1.03, "optB88-vdW": 1.32, "HSE06-D3(BJ)": 1.11, "ωB97M-V": 1.23, "spread": "0.29 eV (26%)"}, "vibrations": "calculated", "log10_rate_per_molecule_per_second": {"r²SCAN+rVV10": [4.2, 7.5, 9.5], "rev-vdW-DF2": [5.4, 8.4, 10.2], "optB88-vdW": [6.0, 8.3], "HSE06-D3(BJ)": [3.9, 7.2, 9.2], "ωB97M-V": [2.1, 5.8, 8.1]}, "notes_on_the_results": {"doubts": ["The layer is crowded, in that its weakest molecule gains 0.3 eV less than a lone one in r²SCAN+rVV10. Any one molecule's loss can relieve that, so a fast loss may only thin the layer."]}}, "loss_by_H₂": {"equation": "C₆H₆N* + H₂ → aniline + H*", "doubts": ["Some of these results are doubtful; see the notes after them."], "reaction_energy_with_the_by_product_in_the_gas_eV": {"r²SCAN+rVV10": 1.55, "rev-vdW-DF2": 1.4, "optB88-vdW": 1.68, "HSE06-D3(BJ)": 1.52, "ωB97M-V": 1.68, "spread": "0.28 eV (18%)"}, "vibrations": "calculated", "log10_rate_per_molecule_per_second": {"r²SCAN+rVV10": [-12.8, -9.1, -6.8], "rev-vdW-DF2": [-12.7, -9.0, -6.7], "optB88-vdW": [-12.9, -9.2, -6.8], "HSE06-D3(BJ)": [-13.0, -9.3, -6.9], "ωB97M-V": [-14.3, -10.2, -7.7], "spread": [1.2, 1.0]}, "notes_on_the_results": {"doubts": ["The layer is crowded, in that its weakest molecule gains 0.3 eV less than a lone one in r²SCAN+rVV10. Any one molecule's loss can relieve that, so a fast loss may only thin the layer."]}}, "notes_on_the_results": {"doubts": ["At 200 °C, with the inhibitor at 100 Pa and what it gives off at 0.1 Pa, this layer's free energy is about 1.2 eV a cell above that of the clean face, by r²SCAN+rVV10 and a lone molecule's thermal terms. So it would fill only with more of the inhibitor, or less of that gas."]}}}, "precursor_on_a_full_layer": {"TiN(100)": {"cell": "1.78 nm², with 264 atoms in the slab and its layer, 2×2 k-points and a cutoff of 570 eV", "whole_molecule": {"held_by": "no bond or hydrogen bond, going by distances", "shortest_distances_Å": {"its F to an inhibitor's H": 2.49}, "bader_charge_of_the_bound_molecule_e": -0.4, "binding_energy_eV": {"r²SCAN+rVV10": -0.57, "rev-vdW-DF2": -0.48, "optB88-vdW": -0.65, "spread": "0.17 eV (30%)"}, "vibrations": "estimated", "desorption": {"log10_prefactor_per_second_at_400_C": 15.5, "log10_rate_constant_per_second": {"r²SCAN+rVV10": [11.3, 12.3, 12.9], "rev-vdW-DF2": [12.2, 13.0, "at once"], "optB88-vdW": [10.6, 11.7, 12.4], "spread": [1.3, null]}}}}, "Al₂O₃": {"note": "These take the layer as given, though r²SCAN+rVV10 doesn't show it to stay at 250 or 400 or 550 °C.", "cell": "1.11 nm², with 166 atoms in the slab and its layer, 1×1 k-points and a cutoff of 570 eV", "whole_molecule": {"held_by": "no bond or hydrogen bond, going by distances", "shortest_distances_Å": {"its F to an inhibitor's H": 2.46}, "height_of_its_W_above_the_undisturbed_layer's_highest_heavy_atom_Å": 2.2, "bader_charge_of_the_bound_molecule_e": -0.15, "binding_energy_eV": {"r²SCAN+rVV10": -0.31, "rev-vdW-DF2": -0.26, "optB88-vdW": -0.42, "HSE06-D3(BJ)": -0.29, "spread": "0.16 eV (52%)"}, "vibrations": "estimated", "desorption": {"log10_rate_constant_per_second": {"r²SCAN+rVV10": ["at once", "at once", "at once"], "rev-vdW-DF2": ["at once", "at once", "at once"], "optB88-vdW": [12.8, "at once", "at once"], "HSE06-D3(BJ)": ["at once", "at once", "at once"]}}}, "other_reactions": [{"equation": "O–H* + WF₆ → O–WF₅* + HF", "doubts": ["Its way in between the inhibitors wasn't followed all the way from the gas, and may have a higher point.", "Some of these results are doubtful; see the notes after them."], "r²SCAN+rVV10": {"reaction_energy_with_the_by_product_in_the_gas_eV": 0.71}, "notes_on_the_results": {"doubts": ["Its saddle wasn't followed down to the reactants and the products.", "In the learned potential its products didn't keep the equation's bonds while they lay together on the surface, so only their energy apart is given."]}}, {"equation": "WF₆ → WF₅* + F*", "doubts": ["Its way in between the inhibitors wasn't followed all the way from the gas, and may have a higher point.", "Some of these results are doubtful; see the notes after them."], "notes_on_the_results": {"doubts": ["At 400 °C its product mostly falls back.", "Other bonds changed too, or an inhibitor was pushed up, and the energies include that."]}}]}}, "precursor_on_a_layer_with_one_molecule_missing": {"TiN(100)": {"cell": "1.78 nm², with 251 atoms in the slab and its layer, 2×2 k-points and a cutoff of 570 eV", "doubts": ["Some of these results are doubtful; see the notes after them."], "whole_molecule": {"held_by": "the charge that it has traded with the surface, with no bond or hydrogen bond, going by distances", "shortest_distances_Å": {"its F to an inhibitor's H": 2.41}, "bader_charge_of_the_bound_molecule_e": -0.45, "binding_energy_eV": {"r²SCAN+rVV10": -0.74, "rev-vdW-DF2": -0.61, "optB88-vdW": -0.81, "spread": "0.20 eV (27%)"}, "vibrations": "estimated", "desorption": {"log10_prefactor_per_second_at_400_C": 15.5, "log10_rate_constant_per_second": {"r²SCAN+rVV10": [9.7, 11.1, 11.8], "rev-vdW-DF2": [10.9, 12.0, 12.6], "optB88-vdW": [9.0, 10.5, 11.4], "spread": [1.9, 1.5, 1.2]}}}, "notes_on_the_results": {"doubts": ["The whole precursor binds more strongly once it has entered between the inhibitors, which is listed as a reaction.", "The bound precursor is partly or wholly an ion, with no bond to the face or the layer. Such ions repel, so this binding holds only for about one to a cell, and doesn't show that they would fill the sites. No hybrid checked that transfer of charge, which semilocal functionals tend to overstate."]}}, "Al₂O₃": {"note": "These take the layer as given, though r²SCAN+rVV10 doesn't show it to stay at 250 or 400 or 550 °C.", "cell": "1.11 nm², with 155 atoms in the slab and its layer, 1×1 k-points and a cutoff of 570 eV", "whole_molecule": {"held_by": "bonding of its W to an inhibitor's N, hydrogen bonding of its F to the face's H and hydrogen bonding of its F to an inhibitor's H", "shortest_distances_Å": {"its F to an inhibitor's H": 2.1, "its F to the face's H": 1.79, "its W to an inhibitor's N": 2.25}, "height_of_its_W_above_the_undisturbed_layer's_highest_heavy_atom_Å": -2.7, "bader_charge_of_the_bound_molecule_e": -0.43, "binding_energy_eV": {"r²SCAN+rVV10": -0.91, "rev-vdW-DF2": -0.52, "optB88-vdW": -0.82, "HSE06-D3(BJ)": -0.74, "spread": "0.39 eV (43%)"}, "vibrations": "estimated", "desorption": {"log10_prefactor_per_second_at_400_C": 17.7, "log10_rate_constant_per_second": {"r²SCAN+rVV10": [9.7, 11.5, 12.6], "rev-vdW-DF2": ["at once", "at once", "at once"], "optB88-vdW": [10.6, 12.2, 13.2], "HSE06-D3(BJ)": [11.4, 12.8, "at once"]}}}, "other_reactions": [{"equation": "WF₆ → WF₅* + F*", "doubts": ["Some of these results are doubtful; see the notes after them."], "r²SCAN+rVV10": {"reaction_energy_eV": -0.48}, "notes_on_the_results": {"doubts": ["At 400 °C its product mostly falls back.", "Its saddle wasn't followed down to the reactants and the products.", "Its saddle is so flat that the precursor's and the reacting atoms' vibrations show no unstable mode, so it may be only a shoulder.", "Other bonds changed too, or an inhibitor was pushed up, and the energies include that."]}}]}}, "comparison": {"about": "These are calculated steps on ideal slabs, and no forecast of whether or where a film grows, even where the methods agree. A rule that we built on such steps called 22 of 50 published cases of selective deposition rightly (44%), where always saying “no selectivity” gets 25. What follows comes from the same states as the rates above. The precursor's uptake is how often an empty site gains it for at least a second. Where the bound molecule stays that long, every collision is assumed to count, less any that a calculated saddle before that state turns back. Otherwise it's the collisions times the chance of its likeliest reaction that leaves its central atom there. It has a range where a product can fall back or carry that atom off, or where the whole molecule, if it ignored its neighbours, would fill most sites but leaves within a second, as the further step that uses that state up takes a second or no time. Where r²SCAN+rVV10 has a by-product leave within that second, its calculated exit is the further step, and gives no range. By our own criterion the inhibitor stays where a lone molecule takes the layer's form within 100 s at 100 Pa, and then can't return to the gas within a second. A form that loses an H to a metal, or an acidic one to a bare metallic nitride's N or a metal's adsorbed O (whose hop to the metal is assumed), stays instead unless it's over 0.2 eV uphill in free energy, with that H adsorbed or gone as H₂ at 0.1 Pa, and always where we lack the H's energy. The layer is then taken to be complete, unless heat removes one of its molecules, or takes one over the top of a scission on a metal (other than a β hydrogen's), within a second, which may only thin it, and the precursor then has no rate. Nor has it where a form that wouldn't last crosses such a top, or loses one of two fragments other than H, sooner than it returns to the gas. Otherwise, where no form stays the surface is taken to be clean, though a few molecules may still break there, and where only another form does, whose layer wasn't calculated, the precursor has no rate. A layer is full by our own cut-off on what a further molecule gains, and a missing molecule's site is as it was before the inhibitor came. Further bonds, cross-links and reactions of a molecule's leftover ligands are left out, and only a few sorts of loss were searched. A form that has given off a by-product is assumed not to return, though on a hydroxylated oxide it might, by taking a neighbouring OH's proton.", "the_inhibitor's_fate": {"TiN(100)": {"note": "These leave out its decomposition, which has no calculated rate.", "r²SCAN+rVV10": ["stays unless it decomposes", "stays unless it decomposes", "stays unless it decomposes"], "rev-vdW-DF2": ["stays unless it decomposes", "stays unless it decomposes", "stays but may not fill its layer"], "optB88-vdW": ["stays unless it decomposes", "stays unless it decomposes", "stays unless it decomposes"]}, "Al₂O₃": {"r²SCAN+rVV10": ["thins or decomposes", "thins or decomposes", "thins or decomposes"], "rev-vdW-DF2": ["reacts too slowly to stay", "thins or decomposes", "thins or decomposes"], "optB88-vdW": ["thins or decomposes", "thins or decomposes", "thins or decomposes"], "HSE06-D3(BJ)": ["thins or decomposes", "thins or decomposes", "thins or decomposes"], "ωB97M-V": ["reacts too slowly to stay", "thins or decomposes", "thins or decomposes"]}}, "log10_of_the_precursor's_uptake_on_TiN(100)_over_that_on_Al₂O₃": {"without the inhibitor": {"r²SCAN+rVV10": [0.1, 0.5, "0.0 to 1.1"], "rev-vdW-DF2": ["0.0 to 2.0", "0.0 to 2.6", "0.1 to 2.9"], "optB88-vdW": [0.6, "0.0 to 1.4", "0.0 to 1.9"], "spread": [1.9, 2.1, 1.8]}}, "at_400_C": {"the inhibitor": "By r²SCAN+rVV10, on TiN(100) the inhibitor stays unless it decomposes, and on Al₂O₃ it thins or decomposes. On TiN(100) the layer's form lasts only if the H that it loses is carried off. On TiN(100) no rate is given for the layer's loss by heat. On Al₂O₃ heat removes a better-held molecule of the layer in about 10^-7 s (C₆H₆N* + H* → aniline, +1.1 eV). What that leaves can differ from the calculated gap.", "without the inhibitor": "By r²SCAN+rVV10, on TiN(100) the precursor binds by 3.7 eV and stays, and is assumed to be taken up at every collision, which is an upper limit, as any barrier on its way in is left out. On Al₂O₃ the precursor is taken up by reacting (O–H* + WF₆ → O–WF₅* + HF), at very roughly 10^4 s⁻¹. On Al₂O₃ the top is approximate, so the rate is rough. On Al₂O₃ part of that reaction's way has no calculated top, so the rate may be too high. Its calculated uptake is within tenfold on the two by r²SCAN+rVV10, but left undecided between the two by rev-vdW-DF2 and optB88-vdW. It's over 1 s⁻¹ on both by all 3 methods."}}, "run_times": {"about": "Measured hours of all the calculations that this pair draws on, most of which other records share. A card is a GPU.", "programs": ["dft", "dft", "PET-MAD-S 1.6.0", "simple-dftd3 1.7"], "r²SCAN+rVV10": {"core_hours": 1786.61}, "rev-vdW-DF2": {"core_hours": 203.54}, "optB88-vdW": {"core_hours": 222.86}, "HSE06-D3(BJ)": {"core_hours": 53.76, "card_hours": 0.12}, "ωB97M-V": {"core_hours": 36.59, "card_hours": 0.18}, "searches, and other runs": {"core_hours": 1014.93, "card_hours": 0.35}}}